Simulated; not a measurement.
{"material": "amorphous In₃₈Ga₃₃Zn₂₉ oxide", "nominal_atomic_percent": {"Ga": 14.01, "In": 16.14, "O": 57.54, "Zn": 12.31}, "how_its_cells_were_made": "The learned potential PET-MAD-S 1.6 cooled 6 melts of about 99 atoms (starting temperature 3100 to 3400 K) at 68 to 75 K/ps, with its pressure corrected to DFT's, to 45% of their starting temperature, and then to 300 K in a few ps. VASP, in r²SCAN+rVV10 without spin, then relaxed each glass's atoms and volume at 0 K. Springs kept the hot anions from pairing. So fast a quench leaves more disorder than a real glass has, and the composition may really crystallise or unmix.", "cell": "Number 5 of 6. One cell's values scatter about the glass's.", "atoms_in_the_cell": {"Ga": 14, "In": 16, "O": 57, "Zn": 12}, "structure": {"method": "A learned potential's quench, last relaxed in r²SCAN+rVV10 by our DFT code.", "cubic_cell_side_angstrom": 10.669, "positions_angstrom": {"Ga": [[0.58, 8.79, 4.08], [0.97, 10.66, 8.77], [2.35, 9.31, 6.26], [8.29, 6.52, 0.71], [3.91, 5.2, 1.53], [1.48, 2.99, 2.31], [4.38, 6.53, 3.89], [8.9, 6.33, 6.12], [4.68, 4.33, 9.13], [2.21, 0.04, 2.42], [9.87, 1.63, 7.16], [1.81, 1.62, 4.96], [6.91, 1.87, 8.56], [6.98, 1.61, 5.33]], "In": [[0.2, 7.9, 1.06], [8.64, 9.26, 6.26], [9.51, 3.42, 4.72], [3.87, 6.47, 6.71], [4.43, 0.36, 10.56], [8.86, 4.5, 9.13], [5.72, 9.55, 7.66], [5.14, 9.84, 4.59], [1.98, 2.34, 10.2], [9.36, 1.49, 0.36], [1.57, 3.78, 7.35], [3.59, 7.45, 9.82], [8.27, 7.88, 3.27], [8.88, 9.52, 9.48], [1.11, 5.85, 4.3], [0.62, 7.21, 8.2]], "O": [[2.4, 4.09, 1.0], [6.52, 9.19, 3.02], [7.96, 5.77, 2.43], [10.05, 5.78, 0.62], [5.39, 0.65, 8.68], [2.89, 5.69, 3.17], [5.79, 1.18, 3.98], [2.77, 0.6, 9.23], [0.36, 2.68, 0.77], [6.8, 10.31, 5.96], [10.15, 7.93, 9.71], [8.62, 2.67, 8.08], [4.0, 10.15, 6.43], [0.16, 4.06, 3.17], [1.96, 7.02, 0.35], [5.24, 3.9, 2.04], [0.91, 1.32, 3.21], [5.2, 5.13, 7.58], [0.97, 9.4, 2.34], [9.81, 10.5, 7.6], [9.97, 7.67, 6.73], [10.63, 10.56, 10.34], [9.51, 9.47, 4.31], [1.67, 9.14, 7.96], [2.9, 2.69, 3.62], [1.74, 7.86, 5.22], [7.48, 5.92, 9.91], [6.21, 2.36, 6.83], [5.18, 5.05, 4.79], [6.05, 3.2, 9.55], [7.45, 3.56, 4.63], [3.76, 9.9, 2.99], [2.91, 1.26, 1.22], [2.42, 5.05, 5.87], [0.68, 1.89, 8.4], [4.52, 7.78, 5.18], [7.55, 8.61, 8.12], [3.12, 3.39, 8.79], [5.73, 1.3, 1.2], [7.84, 0.66, 9.79], [8.64, 8.28, 1.2], [10.53, 7.21, 3.23], [3.03, 2.33, 6.22], [8.87, 1.42, 5.37], [4.42, 5.59, 10.43], [5.06, 6.7, 2.21], [8.63, 1.14, 2.26], [4.58, 9.0, 0.09], [1.45, 10.47, 5.16], [0.28, 4.91, 8.73], [2.51, 6.46, 8.27], [8.41, 3.44, 0.4], [4.96, 7.72, 8.16], [10.17, 5.18, 5.54], [7.9, 5.39, 7.33], [7.74, 7.42, 5.21], [0.41, 2.57, 5.9]], "Zn": [[4.55, 2.08, 2.64], [1.17, 5.28, 10.57], [3.73, 3.79, 5.01], [6.55, 4.72, 3.29], [9.78, 0.58, 3.64], [3.86, 1.32, 7.59], [6.52, 3.11, 0.74], [9.51, 4.34, 1.77], [6.5, 4.29, 6.36], [6.7, 6.72, 8.34], [4.98, 8.61, 1.9], [6.92, 0.33, 2.39]]}}, "density": {"method": "The volume that VASP's r²SCAN+rVV10 gave after the learned potential's quench.", "known_error": "It was 4% from the measured density (root mean square) in 45 oxide glasses and dense films.", "g_per_cm3": 6.17}, "thermal_conductivity": {"method": "Calculated by the harmonic theory of Allen and Feldman, in r²SCAN+rVV10 without spin, by our plane-wave PAW DFT code. That relaxed the cell's atoms again at its volume, to 0.003 eV/Å, and found its force constants by perturbation theory, at 500 eV and Γ. They were interpolated to 4×4×4 wavevectors, with the long-ranged forces of the Born charges. A mode's diffusivity sums its couplings to the others by the heat flux, and we gave that sum's delta function a Gaussian's standard deviation of 1 meV, which is four spacings of the lower half of the modes. The modes have Bose–Einstein statistics, and the structure is frozen at every temperature. Anharmonicity, the long free paths of sound waves, any electrons' heat and a film's interfaces are left out.", "known_error": "It usually reads low, and it failed its check on films. For about 55 bulk oxide glasses at room temperature, it gave a median 0.8 of the measured value, and 0.65 to 1.1 for eight in ten. About a quarter of those were measured as diffusivities, which we multiplied by our own heat capacities. For 19 oxide and nitride films the median was 0.8 too, but that range was 0.5 to 1.6, and it predicted the changes between one laboratory's films no better than assuming none. In–Zn and In–Ga–Zn oxides read 0.45 to 0.75, and no oxide of Hf or Zr could be checked. Other temperatures are nearly unchecked, and the cold values can be much lower still, as Si₃N₄'s was at 100 K.", "at_300_k_w_per_m_k": 0.809, "along_x_y_and_z_at_300_k_w_per_m_k": [0.832, 0.777, 0.819], "by_temperature_w_per_m_k": {"100 K": 0.46, "150 K": 0.602, "200 K": 0.698, "250 K": 0.764, "300 K": 0.809, "400 K": 0.864, "500 K": 0.893, "600 K": 0.91}}, "dielectric_response": {"method": "Perturbation theory in r²SCAN+rVV10 by our DFT code, on a shifted 2×2×2 mesh, with the ions' part from the harmonic modes at Γ. One soft mode can dominate that part in a cell.", "known_error": "These weren't themselves checked against measurements. In 356 oxide cells both constants were a median 2% above those of a method in VASP, whose static constant erred by about 25% against measured oxides. That one was 1.6 to 1.8 times too high for five of nine films with much La or Zr, and only 0.4 to 0.6 of the four highest measured constants, those of Nb₂O₅, SrTa₂O₆, LaLuO₃ and a bismuth borate.", "electronic_dielectric_constant": 4.16, "static_dielectric_constant": 14.4, "mean_born_charges_e": {"Ga": 2.92, "In": 3.24, "O": -2.08, "Zn": 2.17}}, "run_times": ["r²SCAN+rVV10 relaxation, perturbation theory with a field and Allen–Feldman sums in our DFT code (99 atoms): 577 s on 16 vCPUs (AMD EPYC)."]}